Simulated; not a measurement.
{"formula": "CoHfF6", "space_group": "C2/m", "property": "relaxed structure and formation energy", "method": {"name": "r²SCAN+U+rVV10 (U = 2.3 eV on Co)", "program": "dft", "known_error": "On oxides and halides with a U in our tests, it missed measured formation enthalpies by 0.03 eV per atom and volumes by 2% on average; but in 131 F-rich crystals, r²SCAN+rVV10, mostly without a U, made every volume smaller than the measured one, by 6% on average. Its competing phases and elements may have used any of our builds. Put on one zero, their energies agreed within 0.13 meV per atom in nine of ten, but about one magnetic run in fifty ended in another state."}, "notes": ["A learned potential took the relaxation's first steps, and DFT finished it. No distortion of lower symmetry was looked for, except any that an order of spins or orbitals brings, so the crystal may be unstable against one.", "The values with spin–orbit coupling rest on a further run, with no atom moved and the spins started along c. All the others leave it out.", "The hull is built from a list of measured and predicted phases of these elements, in the same method. Most of those were relaxed by a learned potential and then loosely by DFT, which in a few left the potential's cell as it was.", "The energies of the metals with a U, and of O₂, F₂ and Cl₂, each have a shift that is fitted to measured formation enthalpies.", "In our tests on fluorides of Cr and Co, the method favoured the metal's higher valence by about 0.2 eV per metal atom, which bears on the energy above the hull.", "A label such as F1 counts that element's sites, in the structure's order.", "The formation energy is relative to Co's fitted energy, hcp Hf and F₂'s fitted energy.", "Its gap is called direct or indirect in the zone of the magnetic cell, which is twice as large as the crystal's primitive cell and folds its bands.", "In our tests on five chlorides and bromides, the gap in r²SCAN with a U was up to 1.5 eV too narrow. We have tested no fluoride, whose gap may be several eV too narrow.", "r²SCAN+U+rVV10 can choose the wrong magnetic order, or give one to a crystal that really has none."], "caution": "Some of these results are doubtful; see the notes after them.", "values": {"formation_energy_eV_per_atom": -3.338, "energy_above_hull_meV_per_atom": 100, "band_gap_eV": 4.05, "gap_is_direct": true, "least_direct_gap_eV": 4.05, "density_g_per_cm3": 5.6, "volume_Å3_per_atom": 13.02, "magnetic_order": "antiferromagnetic", "kind_of_order_is_decided_in_this_method": true, "net_moment_μB_per_formula_unit": 0.0, "formation_energy_with_spin_orbit_eV_per_atom": -3.336, "band_gap_with_spin_orbit_eV": 4.05, "dimensions_of_bonding": 2, "is_polar": false, "nearest_neighbours_Å": {"Co–F": 1.99, "Hf–F": 2.0}, "neighbours": {"Co": "6 F (2 at 1.99 and 4 at 2.08 Å) [CoF₆ octahedron, angles 76 to 104°]", "Hf": "6 F (2 at 2.00 and 4 at 2.01 Å) [HfF₆ octahedron, angles 79 to 101°]", "F1": "1 Co at 1.99 Å and 1 Hf at 2.00 Å (Co–F–Hf 178°)", "F2": "1 Hf at 2.01 Å and 1 Co at 2.08 Å (Hf–F–Co 102°)"}, "shortest_distances_of_other_pairs_Å": {"Co–Hf": 3.18}, "lowest_mixture_of_other_formulas": [{"formula": "HfF4", "space_group": "P2_1/c", "share_of_atoms": 0.625, "formation_energy_eV_per_atom": -4.096, "structure_is_by_analogy": true}, {"formula": "CoF2", "space_group": "P4_2/mnm", "share_of_atoms": 0.375, "formation_energy_eV_per_atom": -2.341, "structure_is_from": "the Materials Project"}], "energy_above_that_mixture_meV_per_atom": 100}, "structure": {"cell": {"a": 5.103, "b": 8.205, "c": 5.103, "beta": 102.79}, "sites": [["Co", "2a", 0, 0, 0], ["Hf", "2d", 0, 0.5, 0.5], ["F", "4i", 0.254, 0, 0.7545], ["F", "8j", 0.2464, 0.3435, 0.7401]], "relaxed_in": "r²SCAN+U+rVV10 (U = 2.3 eV on Co)", "before_relaxation": {"source": "a calculated one from the Alexandria database", "space_group": "C2/m", "cell": {"a": 5.155, "b": 8.818, "c": 5.156, "beta": 102.89}, "sites": [["Co", "2a", 0, 0, 0], ["Hf", "2d", 0, 0.5, 0.5], ["F", "4i", 0.2531, 0, 0.7513], ["F", "8j", 0.2432, 0.3534, 0.7397]]}}, "notes_on_the_results": {"notes": ["The lowest orders that were compared lie within 1 meV per magnetic atom of each other, so in this method the crystal would order only below about 10 K, if at all, unless other pairs of spins couple more strongly.", "Through its 6 F, Co shares edges with 2 Hf, and corners with 2 Hf. Through its 6 F, Hf shares edges with 2 Co, and corners with 2 Co.", "The strongest bonds, judged by their lengths, form layers, and the shortest contact between those is F–F at 2.82 Å.", "Another structure of this formula, one built by analogy with a form of CoZrF₆, in space group R-3, lies 64 meV per atom below the crystal. That structure has a formation energy of −3.402 eV per atom and 13.5 Å³ per atom, and is listed with 8 atoms in its primitive cell. On its own mesh of k-points, that structure's gap is 4.0 eV in r²SCAN+U+rVV10 (a full calculation may find another magnetic order, and a gap that differs by about 1 eV).", "The HfF₄ in the mixture lies 9 meV per atom below a measured form, which is in space group C2/c (COD 1539700).", "Occupations of the d shells' natural orbitals, out of 1 for each spin, with U = 2.3 eV on Co: Co, majority 1.00 × 4, 0.99 and minority 1.00 × 2, 0.08 × 2, 0.03.", "The electrons with a U may settle in several states, and this is the lowest that a search found in this cell."]}, "run_times": {"relaxation_and_ground_state": ["The learned potential PET-OMat, first guess at the structure, which DFT may not use (8 atoms): 7 s on 4 vCPUs (Intel Xeon).", "r²SCAN+U+rVV10 single point, 15 runs: from 6 s (8 atoms, 63 k-points, light settings) to 16 s (16 atoms, 32 k-points, spin-polarised, light settings) on 4 vCPUs, summing to 3.0 min.", "r²SCAN+U+rVV10 single point, 5 runs (16 atoms, spin-polarised, light settings): from 7 s (32 k-points) to 10 s (96 k-points) on 16 vCPUs (AMD EPYC), summing to 44 s.", "r²SCAN+U+rVV10 search for the lowest filling of the orbitals, 2 runs (spin-polarised, light settings): 14 s (16 atoms, 12 k-points) and 36 s (8 atoms, 3×3×3 k-mesh) on 4 vCPUs.", "r²SCAN+U+rVV10 relaxation, 6 runs (spin-polarised): from 6 s (8 atoms, 96 k-points, 2 steps) to 20 s (16 atoms, 189 k-points, 2 steps) on 16 vCPUs (AMD EPYC), summing to 79 s.", "r²SCAN+U+rVV10 single point with band energies, 3 runs (16 atoms, spin-polarised): from 8 s (32 k-points, bands at 13 k-points) to 16 s (189 k-points, bands at 18 k-points) on 16 vCPUs (AMD EPYC), summing to 39 s.", "r²SCAN+U+rVV10+SOC single point with band energies (16 atoms, 32 k-points, bands at 13 k-points): 22 s on 16 vCPUs (AMD EPYC).", "Together these used 65 vCPU-minutes."]}}